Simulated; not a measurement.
{"formula": "Y5Al", "space_group": "Cmmm", "property": "orbital make-up of the electronic states", "method": {"name": "r²SCAN, with Löwdin's projections of the states", "program": "our DFT code", "known_error": "In our tests on 61 crystals, our DFT code and VASP agreed within 0.05 eV on a centre and 1 point on a share nine times in ten, but another choice of orbitals often changes a share by 10 to 60% of itself, and typically moves a centre by 0.1 eV, or by 0.3 for an early metal's d and 0.7 for a metal's p."}, "notes": ["Our DFT code projects the states on free atoms' orbitals, made orthogonal by Löwdin's method, and our own script averages over energy, so counts and shares are approximate.", "A shell's centre is the mean energy of the middle 80% of its filled states, over all its element's atoms, and its marks are the means around their 10% and 90% points. Its count includes its share of the bonds, so a formally empty shell has one too.", "Energies are from the Fermi level, and states are counted down to −17 eV. A shell may have gaps between its marks, so its centre is a mean and needn't be a level. Weight in a distant band can pull a mark far out, and the centre too.", "Densities of states are of both spins, and are converged to about 5%, except beside narrow peaks and in dips. Those at the Fermi level are averaged over about 0.1 eV, so beside a steep edge they take in its tail.", "The rest of the states lies in shells that aren't named, such as most elements' outer s, or in no orbital, as between the atoms. Most metals' empty p shells aren't projected on, so their neighbours' counts and shares take in part of that weight.", "The d shell of Y is wide enough to take in part of the neighbours' states, so its weight in the filled states and at the Fermi level can be too high."], "caution": "The crystal's structure or ground state is in some doubt; see the notes after the results.", "values": {"filled_shells": {"Y 4d": {"electrons_per_atom": 2.1, "centre_eV": -1.03, "lower_mark_eV": -2.6, "upper_mark_eV": -0.2}, "Al 3p": {"electrons_per_atom": 2.5, "centre_eV": -1.5, "lower_mark_eV": -2.9, "upper_mark_eV": -0.4}}, "states_at_the_fermi_level_per_eV_per_atom": 1.06, "mean_states_per_eV_per_atom_in_ranges_from_the_fermi_level": {"−1.5 to 0 eV": 1.11, "−0.3 to 0 eV": 1.19, "0 to 0.3 eV": 1.08, "0 to 1.5 eV": 1.2}, "shares_at_the_fermi_level_percent": {"Y 4d": 87, "Al 3p": 5, "the rest": 9}, "states_at_the_fermi_level_per_eV_per_atom_of_its_element": {"Y 4d": 1.1, "Al 3p": 0.3}}, "structure": {"cell": {"a": 4.843, "b": 15.09, "c": 4.847}, "sites": [["Y", "2a", 0, 0, 0], ["Y", "4i", 0, 0.3356, 0], ["Y", "4j", 0, 0.1552, 0.5], ["Al", "2c", 0.5, 0, 0.5]], "relaxed_in": "r²SCAN", "starting_structure": "a calculated one from the Alexandria database"}, "ground_state": {"method": "r²SCAN", "program": "our DFT code", "energy_above_hull_meV_per_atom": 92, "magnetic_order": "antiferromagnetic"}, "notes_on_the_results": {"notes": ["Within 1.5 eV of the Fermi level the density of states, per eV and atom and averaged over about 0.1 eV, is highest (1.42) at −0.75 eV. Within 1.5 eV of the Fermi level it is lowest (0.80) at −1.15 eV.", "The remaining notes are on the crystal's structure and ground state.", "Another structure of this formula, one from Alexandria in space group P4/mmm, lies 43 meV per atom below the crystal.", "DFT often gives a metal weak moments that the real one lacks, so this one's may not be real."]}, "run_times": {"this_property": ["Our DFT code, r²SCAN single point with density of states (12 atoms, 192 k-points, 980-point k-mesh for the density of states, spin-polarised): 1.7 min on 16 vCPUs (Intel Xeon)."]}}